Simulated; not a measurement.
{"formula": "KTl2Pa3S8", "space_group": "R3m", "property": "magnetic ground state among collinear orders", "method": {"name": "r²SCAN+rVV10", "program": "dft", "known_error": "On compounds of Ce, Yb and the actinides in our tests, it told rightly whether a magnet has a net moment or is an antiferromagnet in 29 of 41, and gave moments to 30 of 43 that have no magnetic order. Its competing phases and elements may have used any of our builds. Put on one zero, their energies agreed within 0.13 meV per atom in nine of ten, but about one magnetic run in fifty ended in another state."}, "notes": ["The moments are spins alone, and a site's is that within a sphere whose radius is about 0.4 of its atom's shortest bond.", "The values with spin–orbit coupling rest on a further run, with no atom moved and the spins started along c. All the others leave it out.", "The polarisation is averaged over about 0.1 eV.", "Few compounds of Pa have been made, so a missing competing phase is likelier than usual.", "A partly filled 5f shell has several states in r²SCAN, and a calculation can end in one that is up to 0.1 eV per atom above the lowest, with another gap and another ranking of the magnetic orders.", "The moments on protactinium are the spins alone, without the orbital moment, which opposes the spin and is usually as large or larger. The real moments on protactinium, and their order, may be quite different, or they may vanish.", "r²SCAN+rVV10 can give a metal moments that are too large, or that the real one lacks, and can choose the wrong order."], "caution": "Some of these results are doubtful; see the notes after them.", "values": {"magnetic_order": "ferromagnetic", "kind_of_order_is_decided_in_this_method": false, "net_moment_μB_per_formula_unit": 2.0, "magnetisation_T": 0.053, "site_moments_μB": {"Pa": 0.58}, "spin_polarisation_at_fermi_level_percent": 100, "whole_band_gap_of_the_insulating_spin_eV": 2.22, "with_spin_orbit": {"sizes_of_spin_moments_μB": {"Pa": 0.5}, "net_spin_moment_μB_per_formula_unit": 1.78}, "without_it_on_the_same_k_points": {"sizes_of_spin_moments_μB": {"Pa": 0.58}, "net_spin_moment_μB_per_formula_unit": 2.0}, "list_of_orders": [{"order": "spins opposed in 1/3 of the Pa–Pa pairs at 4.07 Å and 1/3 at 7.99 Å", "energy_meV_per_magnetic_atom": -1.9}, {"order": "parallel spins", "energy_meV_per_magnetic_atom": 0}, {"order": "spins opposed in none of the Pa–Pa pairs at 4.07 Å and all at 7.99 Å", "energy_meV_per_magnetic_atom": 0.2}, {"order": "spins opposed in 2/3 of the Pa–Pa pairs at 4.07 Å and 2/3 at 7.99 Å (0.4 to 0.7 μB on Pa)", "energy_meV_per_magnetic_atom": 8.9}]}, "structure": {"cell": {"a": 8.152, "c": 22.858}, "sites": [["K", "3a", 0, 0, 0], ["Tl", "3a", 0, 0, 0.2617], ["Tl", "3a", 0, 0, 0.6369], ["Pa", "9b", 0.1668, 0.8332, 0.4679], ["S", "3a", 0, 0, 0.4064], ["S", "3a", 0, 0, 0.8644], ["S", "9b", 0.1517, 0.8483, 0.7385], ["S", "9b", 0.1807, 0.8193, 0.1979]], "relaxed_in": "r²SCAN+rVV10", "starting_structure": "a calculated one from the Alexandria database"}, "ground_state": {"method": "r²SCAN+rVV10", "program": "dft", "energy_above_hull_meV_per_atom": 118}, "notes_on_the_results": {"notes": ["By their coarse meshes of k-points, the list's energies can be several meV off.", "The magnetic order is undecided, since an order that lay near or below parallel spins in rougher runs has no final run on this structure. The values are for the lowest that has one.", "This is the lowest state found from seven collinear starts. The list's distances and energies, per Pa, are from rougher runs with fewer k-points, on the structure to which parallel spins first relaxed. With the two compared states relaxed and with the full k-points, the best other state lies 9.6 meV per Pa higher. The list leaves out further states, from +12.7 up.", "Parallel spins gain 15.1 meV per Pa by a distortion that changes the crystal's symmetry, to which an opposed order led. Much of that gain may come from another filling of the f orbitals, and not from the atoms' moves.", "A distortion to a lower symmetry strains the crystal by up to 1.8% and shifts atoms by up to 0.05 Å, which is averaged out in the structure that is given.", "Another order, which lay 1.9 meV per Pa below parallel spins in the rougher runs, has no final run on this state's structure. So their lead may be smaller.", "The ground state's Fermi level lies about 0.3 eV above a gap of about 1.4 eV, with 2 electrons between them for every 14 atoms. It is a half-metal, with its gap in the minority spin. r²SCAN puts the filled 5f levels of protactinium too high and the empty ones too low, which can close a gap, and then makes its magnetic order and spin polarisation unreliable.", "Spin–orbit coupling takes the ground state's density of states at the Fermi level from 0.24 to 0.35 per eV per atom."]}}